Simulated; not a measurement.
{"formula": "TlIn4Cl5", "space_group": "I4/m", "property": "Bader charges", "method": {"name": "r²SCAN+rVV10, with Bader's analysis of the density", "program": "our DFT code", "known_error": "In our tests on over 100 crystals, our DFT code's and VASP's mean charges of an element differed by 0.01 e in the median, and by about 0.3 e at most, in perchlorates, where our DFT code's match a calculation with all the electrons."}, "notes": ["A Bader charge is not an oxidation state: in a salt it's usually smaller, and in an alloy it also counts how the atoms share the space.", "Our own script averages the atoms' charges, and gives any maximum of the density on a bond between two like atoms of a non-metal or metalloid to those atoms.", "The values leave out spin–orbit coupling.", "The remaining notes are on the crystal's structure and ground state.", "Without spin–orbit coupling, the gap in r²SCAN+rVV10 of a halide of Tl or Pb is typically about 10% too narrow."], "values": {"mean_charges_e": {"Tl": 0.73, "In": 0.78, "Cl": -0.77}, "mean_basin_volumes_Å3": {"Tl": 32.2, "In": 30.6, "Cl": 32.4}}, "structure": {"cell": {"a": 10.01, "c": 6.322}, "sites": [["Tl", "2a", 0, 0, 0], ["In", "8h", 0.2012, 0.399, 0], ["Cl", "2b", 0, 0, 0.5], ["Cl", "8h", 0.0931, 0.6923, 0]], "relaxed_in": "r²SCAN+rVV10", "starting_structure": "a calculated one from the Alexandria database"}, "ground_state": {"method": "r²SCAN+rVV10", "program": "our DFT code", "energy_above_hull_meV_per_atom": 92, "magnetic_order": "none"}, "run_times": {"this_property": ["Our DFT code, r²SCAN+rVV10 single point with Bader charges (10 atoms, 160 k-points): 34 s on 4 vCPUs (Intel Xeon)."]}}